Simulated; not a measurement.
{"formula": "Zr2Br3Cl3", "space_group": "P-62m", "property": "orbital make-up of the electronic states", "method": {"name": "r²SCAN+rVV10, with Löwdin's projections of the states", "program": "our DFT code", "known_error": "In our tests on 61 crystals, our DFT code and VASP agreed within 0.05 eV on a centre and 1 point on a share nine times in ten, but another choice of orbitals often changes a share by 10 to 60% of itself, and typically moves a centre by 0.1 eV, or by 0.3 for an early metal's d and 0.7 for a metal's p."}, "notes": ["Our DFT code projects the states on free atoms' orbitals, made orthogonal by Löwdin's method, and our own script averages over energy, so counts and shares are approximate.", "A shell's centre is the mean energy of the middle 80% of its filled states, over all its element's atoms, and its marks are the means around their 10% and 90% points. Its count includes its share of the bonds, so a formally empty shell has one too.", "Energies are from the valence-band top, and states are counted down to −17 eV. A shell may have gaps between its marks, so its centre is a mean and needn't be a level. Weight in a distant band can pull a mark far out, and the centre too.", "The shares of the highest filled and the lowest empty state are means over any states that are degenerate with them. Those within 0.3 eV can differ, since a flatter band nearby can outweigh that state.", "The rest of the states lies in shells that aren't named, such as most elements' outer s, or in no orbital, as between the atoms. Most metals' empty p shells aren't projected on, so their neighbours' counts and shares take in part of that weight.", "These states are calculated without spin–orbit coupling, which would split Br 4p."], "caution": "The crystal's structure or ground state is in some doubt; see the notes after the results.", "values": {"filled_shells": {"Zr 4d": {"electrons_per_atom": 2.5, "centre_eV": -4.3, "lower_mark_eV": -7.6, "upper_mark_eV": -0.6}, "Br 4p": {"electrons_per_atom": 5.3, "centre_eV": -4.56, "lower_mark_eV": -6.0, "upper_mark_eV": -3.4}, "Cl 3p": {"electrons_per_atom": 5.3, "centre_eV": -5.5, "lower_mark_eV": -6.4, "upper_mark_eV": -4.2}}, "shares_within_0.3_eV_of_the_valence_band_top_percent": {"Zr 4d": 82, "Cl 3p": 8, "Br 4p": 7, "the rest": 3}, "shares_within_0.3_eV_of_the_conduction_band_bottom_percent": {"Zr 4d": 78, "Cl 3p": 12, "Br 4p": 5, "the rest": 4}, "shares_of_the_highest_filled_state_percent": {"Zr 4d": 83, "Cl 3p": 8, "Br 4p": 7, "the rest": 3}, "shares_of_the_lowest_empty_state_percent": {"Zr 4d": 73, "Cl 3p": 11, "Br 4p": 9, "the rest": 7}}, "structure": {"cell": {"a": 6.585, "c": 6.156}, "sites": [["Zr", "2e", 0, 0, 0.2638], ["Br", "3f", 0.3295, 0, 0], ["Cl", "3g", 0.6851, 0, 0.5]], "relaxed_in": "r²SCAN+rVV10", "starting_structure": "a calculated one from the Open Quantum Materials Database"}, "ground_state": {"method": "r²SCAN+rVV10", "program": "our DFT code", "energy_above_hull_meV_per_atom": 11, "magnetic_order": "none"}, "notes_on_the_results": {"notes": ["The remaining notes are on the crystal's structure and ground state.", "In r²SCAN+rVV10, a gap as narrow as this crystal's is often half the real one, or less."]}, "run_times": {"this_property": ["Our DFT code, r²SCAN+rVV10 single point with density of states (8 atoms, 5×5×5 k-mesh, 900-point k-mesh for the density of states): 14 s on 16 vCPUs (Intel Xeon)."]}}